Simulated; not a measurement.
{"formula": "BaCaLa2Rh", "space_group": "P4/mmm", "property": "optical response and colour of a metal", "method": {"name": "r²SCAN", "program": "dft", "known_error": "In our tests on 21 metals, its reflectance near 633 nm missed the measured one by 4 percentage points in the median, but by 19 to 28 in copper, TiN and AuAl₂, and in an earlier test by 38 in VN."}, "notes": ["The spectrum is that of independent particles, without local fields or spin–orbit coupling. The free electrons' damping isn't calculated, but taken as 0.1 eV. The transitions between bands are smeared by 0.1 eV, and their lifetimes, which would smooth peaks and dips, are left out.", "A reflectance is a flat surface's at normal incidence, and the colour is that of its mirror reflection in daylight. They and ε are means over polarisations. The film is free-standing and has that mean ε, and the sunlight is AM1.5G. The sphere is far smaller than the wavelength, and a value for a range is a mean over photon energy. The dip is the lowest clear local minimum from 390 to 750 nm, and its place is only rough.", "r²SCAN misplaces the f levels of La, so the transitions from or to them are unreliable.", "The lowest plasmon is taken as the first energy at which ε₁ rises through zero with an ε₂ under 2, or under 5 if that zero is sharp. The strongest peak of energy loss can lie far higher. Over 8 eV ε₁ often grazes zero, so the plasmon can be many eV wide, and another zero could have counted. Its energy hasn't been tested against measurement."], "structure": {"cell": {"a": 5.636, "c": 6.078}, "sites": [["Ba", "1a", 0, 0, 0], ["Ca", "1c", 0.5, 0.5, 0], ["La", "2e", 0, 0.5, 0.5], ["Rh", "1d", 0.5, 0.5, 0.5]], "relaxed_in": "r²SCAN", "starting_structure": "a calculated one from the Alexandria database"}, "values": {"unscreened_plasma_energy_of_free_electrons_eV": 2.53, "least_unscreened_plasma_energy_over_polarisations_eV": 2.24, "polarisation_of_plasmon_and_onset": "across c", "lowest_plasmon_eV": 9.53, "interband_onset_eV": null, "reflectance_percent": {"450 nm": 48, "550 nm": 51, "633 nm": 53, "650 nm": 53}, "permittivity_at_633_nm": {"ε1": -1.5, "ε2": 15}, "dip_in_reflectance": {"wavelength_nm": 390, "reflectance_percent": 43}, "interband_ε2": {"0.5 eV": 51, "0.75 eV": 37, "1 eV": 27, "1.25 eV": 21, "1.5 eV": 16, "2 eV": 15, "3 eV": 8.8, "5 eV": 4.0}, "plasmonic_quality_−ε1/ε2_at_633_nm": 0.1, "colour_CIELAB": {"L*": 77, "a*": -1, "b*": 3, "C*": 4}, "sunlight_absorbed_by_an_opaque_piece_percent": 45, "daylight_through_a_10_nm_film_percent": 32, "width_of_hyperbolic_range_eV": 0.0, "absorption_of_a_small_sphere_in_water_um2_per_um3": {"400 to 700 nm": 26, "700 to 1350 nm": 7.5}, "mean_interband_ε2_from_800_to_2500_nm": 29}, "ground_state": {"method": "r²SCAN", "program": "dft", "energy_above_hull_meV_per_atom": 61, "magnetic_order": "none"}, "notes_on_the_results": {"notes": ["The free electrons' plasma energy is 2.53 eV (2.7 across c and 2.2 along c). The plasmon is given for light polarised across c, where the crystal conducts best. That polarisation's ε₁ first rises through zero at 1.51 eV, but with an ε₂ of 15 that is too damped to count as a plasmon. The lowest zero that is sharp, or has little loss, is the plasmon at 9.53 eV.", "For light polarised across c, the ε₂ of the transitions between bands is already over 1 at 0.3 eV, the lowest energy that is looked at, so no onset is given. A clear window, in which it stays under 1 just above the plasmon, is looked for only where the plasmon lies under 5 eV.", "At 633 nm, by axis, ε is 0.41 + 17i across c and −5.4 + 11i along c. Depending on the polarisation, it reflects 51% across c and 56% along c, a contrast of 5 points.", "Between 0.5 and 5 eV, a small sphere of it in water absorbs with its most prominent peak at 4.52 eV, where its cross-section for each volume is 118 μm² per μm³ and ε is −3.0 + 3.3i for the polarisation that absorbs most. The sphere's plasmon needs ε₁ near −3.5 and a small ε₂.", "From 5.20 eV to 6.12 eV, ε₁ is negative for one polarisation and positive for another, and that is the widest of several such stretches. But to count as hyperbolic it has to be larger in size than ε₂ in both, and no such range is 0.05 eV wide. Within that stretch it comes nearest at 5.88 eV, where ε is −2.0 + 2.1i across c and 0.76 + 3.0i along c."]}, "run_times": {"this_property": ["r²SCAN single point with independent-particle optics (5 atoms, 320 k-points, 80-point k-mesh for the optics, 121 bands, k·p interpolation between the k-points): 69 s on 4 vCPUs (AMD EPYC)."]}}